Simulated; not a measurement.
{"formula": "Ru", "space_group": "P6_3/mmc", "property": "electric field gradients and quadrupole couplings", "method": {"name": "r²SCAN", "program": "dft", "known_error": "In our tests on 74 crystals, 83 quadrupole couplings of various elements lay typically 10% from the measured ones, and within 25% four times in five, though small ones can be far off."}, "notes": ["The gradients are for atoms at rest. Vzz is the tensor's principal value of largest size. A coupling is the size of eQVzz/h, for the isotope's tabulated quadrupole moment Q (Stone, IAEA, INDC(NDS)-0833, 2021). A site's number counts its element's sites in the structure's order.", "The remaining notes are on the crystal's structure and ground state.", "A crystal with this formula and space group has been made, but this one began from another, predicted structure, and needn't have the same arrangement of atoms."], "caution": "Some of these results are doubtful; see the notes after them.", "structure": {"cell": {"a": 2.688, "c": 8.652}, "sites": [["Ru", "2a", 0, 0, 0], ["Ru", "2c", "1/3", "2/3", 0.25]], "relaxed_in": "r²SCAN", "starting_structure": "a calculated one from the Alexandria database"}, "values": {"sites": {"Ru1": {"Vzz_1e21_V_per_m2": -0.03}, "Ru2": {"Vzz_1e21_V_per_m2": -0.87, "asymmetry": 0.0, "Vzz_axis": "along c", "isotope": "101Ru", "quadrupole_coupling_size_MHz": 9.67, "highest_NQR_line_MHz": 2.9}}}, "ground_state": {"method": "r²SCAN", "program": "dft", "energy_above_hull_meV_per_atom": 89, "magnetic_order": "none"}, "notes_on_the_results": {"notes": ["At Ru1, a coarser mesh of k-points changes the gradient by 40%.", "By Löwdin's projections, Ru1's d orbitals hold 7.17 electrons, and dxy + dx²−y² − (dxz + dyz)/2 − dz² is +0.03, with z along the axis of Vzz; Ru2's d orbitals hold 7.18 electrons, and dxy + dx²−y² − (dxz + dyz)/2 − dz² is −0.01, with z along the axis of Vzz. These counts move charge from anions to cations, so they compare only between sites with like neighbours, and to about 0.03 electron. A positive imbalance makes Vzz more positive, but uneven p orbitals, which aren't counted, often outweigh it.", "At Ru1 the asymmetry comes out as 0.00, with Vzz along c, and 101Ru's coupling and highest NQR line as 0.296 and 0.089 MHz. Only Vzz is given as a value, and it shows only that the gradient is near zero, since in a metal so small a one may be mostly the k-mesh's noise.", "The remaining notes are on the crystal's structure and ground state.", "Another structure of this formula, a measured one (COD 9017842) in space group P6_3/mmc too but with its atoms arranged differently, lies 88 meV per atom below the crystal."]}, "run_times": {"this_property": ["r²SCAN single point with electric field gradients (4 atoms, 21,853 k-points): 9 s on 16 vCPUs (AMD EPYC).", "r²SCAN single point with electric field gradients (4 atoms, 9,000 k-points): 18 s on 4 vCPUs (AMD EPYC).", "r²SCAN single point (4 atoms, 5,000 k-points): 13 s on 4 vCPUs (AMD EPYC).", "Together these used 4.5 vCPU-minutes."]}}